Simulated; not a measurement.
{"formula": "CuScSnSe3", "space_group": "P2_1/m", "property": "Bader charges", "method": {"name": "r²SCAN, with Bader's analysis of the density", "program": "our DFT code", "known_error": "In our tests on over 100 crystals, our DFT code's and VASP's mean charges of an element differed by 0.01 e in the median, and by about 0.3 e at most, in perchlorates, where our DFT code's match a calculation with all the electrons."}, "notes": ["A Bader charge is not an oxidation state: in a salt it's usually smaller, and in an alloy it also counts how the atoms share the space.", "Our own script averages the atoms' charges, and gives any maximum of the density on a bond between two like atoms of a non-metal or metalloid to those atoms.", "The values leave out spin–orbit coupling.", "The remaining notes are on the crystal's structure and ground state.", "r²SCAN puts Cu's and Ag's filled d levels too high, so such a compound's gap is typically 0.6 to 1.1 eV too narrow, and can close."], "structure": {"cell": {"a": 4.007, "b": 10.184, "c": 6.933, "beta": 106.37}, "sites": [["Cu", "2e", 0.4325, 0.25, 0.9379], ["Sc", "2a", 0, 0, 0], ["Sn", "2e", 0.607, 0.25, 0.5147], ["Se", "2e", 0.0552, 0.25, 0.1539], ["Se", "4f", 0.3712, 0.0551, 0.7313]], "relaxed_in": "r²SCAN", "starting_structure": "a calculated one from the Alexandria database"}, "values": {"mean_charges_e": {"Cu": 0.32, "Sc": 1.78, "Sn": 0.99, "Se": -1.03}, "mean_basin_volumes_Å3": {"Cu": 13.7, "Sc": 10.9, "Sn": 24.1, "Se": 29.0}}, "ground_state": {"method": "r²SCAN", "program": "our DFT code", "energy_above_hull_meV_per_atom": 37, "magnetic_order": "none"}, "run_times": {"this_property": ["Our DFT code, r²SCAN single point with Bader charges (12 atoms, 162 k-points): 47 s on 4 vCPUs (AMD EPYC)."]}}